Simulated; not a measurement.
{"film": "amorphous In–Ga–Zn oxide (In:Ga:Zn = 2:3:1)", "defect": "one added H", "method": "Plane-wave PAW DFT in VASP 6.6.1, with the potentials In_d, Ga_d_GW, Zn, O and H, at 450 eV, in a periodic amorphous cell of about 72 metal atoms, made self-consistent at the one k-point (¼, ¼, ¼). Each run begins with a rough one in PBEsol, which in a charged cell gives a BRMIX warning, as it starts from neutral atoms. Every run is a single point at a structure that r²SCAN relaxed in our DFT code, in a cell that a learned potential had quenched. A defect's structure is a minimum from a search about one site. It needn't be the lowest there, nor its charge the stable one. The cell has one defect for about 100 O, and a uniform background cancels any charge. Its O are matched to the perfect film's by the least movement, which also names any vacant site, and a distance from the defect is from the nearest of that site and its H. The O K edge is the absorption of X-rays by one O's 1s electron, in the dipole approximation, as the mean of three polarisations. The cell is made self-consistent, without spin, with a whole 1s electron or half of one taken from that O and from the cell, in the meta-GGA r²SCAN or LAK. With that density held, the empty levels are found at four special k-points. A line's energy is its level, plus the cost in total energy of the whole hole in the same functional, plus one constant for each method, which puts crystalline ZnO's highest peak at 537.6 eV, the median of seven published spectra, which span 1.1 eV. Lines are Gaussians, 1 eV wide at half height, and there are no vibrations or excitations of a second electron. Everything is for 528 to 548 eV. The edge is where the cross-section first reaches 0.25 Mb, the mean energy is weighted by it, and a peak is a maximum that stands out by 3% of the highest. An initial-state shift is the depth of r²SCAN's 1s level with no hole, less the mean in the perfect cell. For that, the levels of the half of the atoms that lie furthest from the defect are aligned with the perfect cell's. The O is the hydroxyl's, or at a vacancy the one within 4 Å whose level the vacancy changes most, up or down. It's compared with the O at the same site of the perfect film. A film's spectrum would be the mean over all its O. The initial-state shifts aren't corrected for the charged defect's periodic images or background. In, Ga and Zn count as bonded to O within 2.65, 2.35 and 2.5 Å, and to H within 2.45, 2.2 and 2.25, and H to O within 1.3.", "film's_making": "The film is modelled by 8 cubic, periodic and stoichiometric cells of 174 atoms, with no surface and no hydrogen of their own. A learned potential cooled each from a melt, at 10 K/ps from 1,900 to 700 K, at no pressure. r²SCAN relaxed the cells to zero pressure, though a cube keeps a shear stress of about 1 GPa, and aged them: it put a vacancy (neutral, and +2) or a proton at each O, or a hydride beside each metal atom, relaxed, undid that and relaxed again, and kept any form that was over 0.04 eV lower with no O–O or metal–metal bond. A wider search can still find lower ones. A sputtered or ALD film isn't made so, and its structure may differ.", "known_errors": "At three sites in r²SCAN with a whole hole, a 3×3×3 mesh in place of the four k-points changed the cross-section by 1% on average, and moved the edge and peaks by at most 0.1 eV, though a faint peak can come or go. No larger cell was tried, and no second code has repeated a spectrum.", "lab_check": "Six measured peaks of crystalline β-Ga₂O₃, In₂O₃ and Mg(OH)₂ were compared with our nearest ones. On the scale that we had fixed beforehand, from the highest peaks of ZnO and MgO, r²SCAN's with a whole hole were 1.0 eV off on average, or 30% of the peaks' spacing, which misses our bar of 15%. That matched different peaks of MgO, so after seeing the spectra we set the scale here on ZnO alone. On it the miss is 0.5 eV (15%) with a whole hole in either functional, which is no fresh test. Half a hole does as well on the oxides, but gives no separate first peak in the hydroxide. The heights weren't checked, and we found no measured spectrum of a film like these or of a defect.", "series": "O K edges: added H atoms in amorphous In–Ga–Zn oxide (In:Ga:Zn = 2:3:1)", "cell": {"name": "cell 4, site 163", "atoms_with_no_defect": "In24 Ga36 Zn12 O102", "side_Å": 13.04, "film's_density_g/cm³": 5.81}, "charge": "+1", "hydrogen_is": "a hydroxyl", "atoms_within_4_Å_of_the_defect_or_described_below,_by_their_numbers_in_this_cell,_xyz_in_Å": "H 174: 0.00 0.00 0.00; O 108: 0.54 0.50 -0.70; O 79: -0.86 -0.95 0.83; Ga 52: 0.25 -0.61 -2.19; Ga 27: -1.20 0.32 2.16; Ga 54: 1.90 1.62 0.14; O 125: -1.62 1.84 1.19; O 149: 0.95 1.92 1.73; Ga 28: -0.17 -2.54 1.32; O 117: -1.55 -0.49 -2.43; Zn 68: 2.53 -1.46 -0.51; O 128: 2.96 0.13 0.52; O 111: 1.21 -2.11 -1.81; O 163: 1.70 -2.34 1.23; Ga 24: -2.62 -1.65 -1.17; Ga 31: -2.97 1.54 -0.05; O 138: -3.35 -0.24 -0.07; O 127: 0.04 -0.10 3.51; O 126: 2.01 2.52 -1.66; O 123: 1.40 0.19 -3.40; Ga 53: -0.39 3.30 1.70; O 151: -2.57 2.21 -1.70; Ga 41: -2.02 1.19 -3.13", "about_this_form": ["The film doesn't go back once this defect is undone, so its changes include a lasting rearrangement."], "O": "atom 108", "is": "a hydroxyl's O", "neighbours_(and_how_many_O_each_metal_has)": "Ga at 1.88 Å (4 O), Ga at 1.95 Å (5 O); H at 1.011 Å", "from_the_defect_Å": 1.01, "in_the_perfect_film": "Ga at 1.80 Å (4 O), Ga at 1.86 Å (5 O)", "moved_from_there_Å": 0.88, "initial-state_shift_in_r²SCAN_eV": 0.46, "of_which_the_change_from_the_perfect_film_eV": 0.82, "absorption_in_the_perfect_film": {"cross-section_in_Mb_at_every_0.5_eV_from_528_eV": {"r²SCAN, whole hole": "0.00 0.00 0.00 0.00 0.01 0.04 0.10 0.19 0.33 0.58 0.94 1.05 0.77 0.64 0.63 0.63 0.78 0.86 0.76 0.66 0.61 0.60 0.62 0.64 0.64 0.65 0.65 0.60 0.49 0.41 0.35 0.34 0.35 0.36 0.37 0.38 0.37 0.35 0.34 0.33 0.33", "r²SCAN, half a hole": "0.00 0.00 0.00 0.00 0.02 0.06 0.11 0.19 0.31 0.54 0.82 0.90 0.81 0.72 0.66 0.71 0.92 0.96 0.87 0.80 0.72 0.72 0.77 0.79 0.81 0.87 0.88 0.76 0.61 0.48 0.43 0.44 0.45 0.44 0.45 0.45 0.42 0.39 0.39 0.38 0.38", "LAK, whole hole": "0.00 0.00 0.00 0.00 0.01 0.04 0.11 0.19 0.33 0.58 0.94 1.03 0.74 0.61 0.61 0.62 0.76 0.82 0.73 0.65 0.61 0.59 0.60 0.60 0.60 0.62 0.62 0.59 0.50 0.42 0.36 0.33 0.34 0.35 0.35 0.36 0.36 0.35 0.33 0.33 0.33"}, "peaks_in_eV_(and_Mb)": {"r²SCAN, whole hole": "533.3 (1.07), 536.4 (0.86), 540.8 (0.65), 545.6 (0.38)", "r²SCAN, half a hole": "533.4 (0.91), 536.3 (0.97), 540.8 (0.90)", "LAK, whole hole": "533.3 (1.06), 536.4 (0.83), 541.0 (0.62), 545.7 (0.36)"}, "edge_eV": {"r²SCAN, whole hole": 531.76, "r²SCAN, half a hole": 531.78, "LAK, whole hole": 531.77}, "mean_energy_eV": {"r²SCAN, whole hole": 538.56, "r²SCAN, half a hole": 538.89, "LAK, whole hole": 538.55}}, "absorption_with_the_defect": {"cross-section_in_Mb_at_every_0.5_eV_from_528_eV": {"r²SCAN, whole hole": "0.00 0.00 0.00 0.00 0.00 0.00 0.00 0.00 0.01 0.03 0.07 0.16 0.31 0.55 0.64 0.58 0.62 0.68 0.68 0.75 1.03 1.30 1.27 1.13 1.14 1.27 1.29 1.11 0.82 0.60 0.50 0.47 0.43 0.35 0.32 0.34 0.38 0.39 0.38 0.37 0.34", "r²SCAN, half a hole": "0.00 0.00 0.00 0.00 0.00 0.00 0.00 0.01 0.02 0.05 0.09 0.15 0.28 0.44 0.48 0.50 0.58 0.60 0.54 0.59 0.72 0.95 1.06 1.01 0.99 1.06 1.28 1.52 1.53 1.31 1.06 0.87 0.65 0.51 0.48 0.50 0.50 0.49 0.48 0.44 0.40", "LAK, whole hole": "0.00 0.00 0.00 0.00 0.00 0.00 0.00 0.00 0.01 0.02 0.07 0.15 0.28 0.51 0.61 0.56 0.61 0.69 0.71 0.76 1.00 1.26 1.26 1.11 1.10 1.21 1.24 1.10 0.84 0.61 0.49 0.47 0.44 0.37 0.33 0.33 0.36 0.37 0.37 0.36 0.34"}, "peaks_in_eV_(and_Mb)": {"r²SCAN, whole hole": "534.9 (0.64), 538.7 (1.33), 540.8 (1.30), 546.5 (0.39)", "r²SCAN, half a hole": "536.3 (0.61), 539.0 (1.06), 541.7 (1.56)", "LAK, whole hole": "534.9 (0.61), 538.7 (1.30), 540.8 (1.25)"}, "edge_eV": {"r²SCAN, whole hole": 533.83, "r²SCAN, half a hole": 533.91, "LAK, whole hole": 533.91}, "mean_energy_eV": {"r²SCAN, whole hole": 540.06, "r²SCAN, half a hole": 540.84, "LAK, whole hole": 540.09}}, "change_from_the_perfect_film_eV": {"edge": {"r²SCAN, whole hole": 2.06, "r²SCAN, half a hole": 2.13, "LAK, whole hole": 2.14}, "mean energy": {"r²SCAN, whole hole": 1.49, "r²SCAN, half a hole": 1.95, "LAK, whole hole": 1.55}}, "run_times": ["r²SCAN ground state, with core levels and field gradients, in VASP, 2 runs (174 to 175 atoms): 665 to 789 s each on 16 vCPUs (Intel Xeon).", "r²SCAN single point with a core hole, and its absorption at that density, in VASP, 2 runs (174 to 175 atoms): 2,535 to 3,029 s each on 16 vCPUs (AMD EPYC).", "r²SCAN single point with half a core hole, and its absorption at that density, in VASP, 2 runs (174 to 175 atoms): 2,333 to 2,520 s each on 16 vCPUs (AMD EPYC).", "LAK single point with a core hole, and its absorption at that density, in VASP, 2 runs (174 to 175 atoms): 2,319 to 2,842 s each on 16 vCPUs (AMD EPYC).", "LAK ground state, with core levels and field gradients, in VASP, 2 runs (174 to 175 atoms): 630 to 785 s each on 16 vCPUs (AMD EPYC)."]}